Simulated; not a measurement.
{"material": "amorphous Sb₃₄Ge₂₉Te₃₇", "nominal_atomic_percent": {"Ge": 29.0, "Sb": 34.0, "Te": 37.0}, "how_its_cells_were_made": "A learned potential (a NEP) cooled 6 melts of about 100 atoms (starting temperature 1200 K) at 0.7 K/ps, under 0.3 GPa, and another, PET-MAD, annealed them. VASP, in r²SCAN+rVV10 without spin, then relaxed each glass's atoms and volume at 0 K. The melts were cooled under a load, which was chosen to bring six trial glasses near their measured densities. So fast a quench leaves more disorder than a real glass has, and the composition may really crystallise or unmix.", "cell": "Number 5 of 6. One cell's values scatter about the glass's.", "atoms_in_the_cell": {"Ge": 29, "Sb": 34, "Te": 37}, "structure": {"method": "A learned potential's quench, last relaxed in r²SCAN+rVV10 by our DFT code.", "cubic_cell_side_angstrom": 14.674, "positions_angstrom": {"Ge": [[5.7, 1.91, 14.48], [12.48, 3.43, 8.04], [8.97, 10.66, 5.76], [6.27, 0.91, 5.99], [9.83, 2.73, 10.64], [13.53, 3.25, 2.1], [0.6, 11.83, 6.59], [13.97, 5.88, 14.6], [6.55, 2.54, 8.58], [9.44, 6.45, 5.42], [11.22, 4.81, 4.78], [3.0, 11.86, 9.71], [12.56, 1.68, 3.71], [13.33, 8.07, 13.59], [7.8, 14.0, 0.53], [6.06, 5.72, 13.13], [6.0, 7.71, 6.04], [7.72, 6.34, 9.29], [4.45, 13.91, 6.44], [13.02, 8.04, 11.14], [7.04, 9.74, 11.45], [11.5, 14.35, 2.8], [9.52, 9.87, 11.24], [10.53, 2.46, 4.94], [9.07, 0.1, 2.52], [10.2, 0.34, 6.41], [7.41, 9.14, 4.47], [6.42, 10.17, 13.79], [13.52, 4.13, 10.16]], "Sb": [[11.12, 8.78, 0.2], [11.77, 12.84, 4.97], [1.95, 9.43, 10.14], [12.5, 8.8, 4.65], [10.41, 11.2, 13.42], [3.98, 8.64, 2.05], [0.14, 6.44, 9.87], [4.7, 2.67, 4.42], [0.45, 14.32, 0.82], [8.23, 11.35, 0.69], [14.07, 2.15, 14.39], [4.26, 13.13, 11.77], [10.37, 7.41, 10.74], [10.15, 8.5, 7.01], [3.7, 5.17, 14.54], [13.63, 4.44, 5.88], [12.44, 13.12, 0.65], [14.6, 0.93, 5.32], [8.55, 2.6, 3.17], [13.73, 11.83, 12.68], [3.65, 7.66, 7.5], [2.3, 6.58, 5.19], [13.92, 10.42, 10.18], [2.56, 0.69, 7.62], [3.05, 3.56, 10.99], [9.62, 13.81, 10.85], [11.54, 0.81, 13.85], [11.87, 5.36, 2.15], [2.68, 8.64, 12.83], [2.62, 3.85, 6.14], [14.62, 12.95, 4.26], [0.92, 13.31, 8.84], [0.49, 9.89, 14.25], [4.79, 11.51, 7.69]], "Te": [[11.76, 4.23, 12.06], [2.73, 10.32, 6.06], [13.17, 10.32, 7.04], [6.2, 7.85, 0.38], [7.69, 13.68, 4.51], [8.6, 7.25, 3.06], [12.66, 0.8, 7.69], [12.3, 0.04, 11.22], [10.58, 10.7, 3.52], [4.18, 4.81, 8.33], [13.98, 6.99, 6.99], [2.53, 1.14, 3.3], [7.75, 1.02, 13.08], [3.15, 2.42, 13.79], [5.61, 7.59, 10.8], [4.69, 6.41, 3.61], [10.0, 4.08, 8.29], [9.94, 3.67, 0.97], [6.61, 12.14, 10.45], [9.46, 7.03, 13.39], [5.42, 14.61, 1.46], [6.18, 4.19, 1.0], [8.21, 0.26, 8.48], [3.25, 13.21, 4.18], [7.56, 8.84, 8.15], [7.2, 3.64, 11.07], [5.67, 10.62, 3.22], [7.2, 5.35, 6.43], [4.01, 11.2, 13.89], [4.4, 1.13, 9.8], [1.31, 4.01, 2.62], [10.31, 11.51, 9.34], [14.24, 9.72, 2.53], [0.64, 2.26, 10.36], [1.28, 5.84, 12.61], [1.11, 13.79, 12.74], [0.47, 6.96, 2.15]]}}, "density": {"method": "The volume that VASP's r²SCAN+rVV10 gave after the learned potential's quench.", "known_error": "It was about 4% under the measured density in 32 chalcogenide glasses and films.", "g_per_cm3": 5.76}, "thermal_conductivity": {"method": "Calculated by the harmonic theory of Allen and Feldman, in r²SCAN+rVV10 without spin, by our plane-wave PAW DFT code. That relaxed the cell's atoms again at its volume, to 0.003 eV/Å, and found its force constants by perturbation theory, at 300 eV and Γ. They were interpolated to 4×4×4 wavevectors. The long-ranged forces of the Born charges are left out in this cell, and the levels there are smeared by 0.05 eV. A mode's diffusivity sums its couplings to the others by the heat flux, and we gave that sum's delta function a Gaussian's standard deviation of 0.32 meV, which is four spacings of the lower half of the modes. The modes have Bose–Einstein statistics, and the structure is frozen at every temperature. Anharmonicity, the long free paths of sound waves, any electrons' heat and a film's interfaces are left out.", "known_error": "It usually reads low, and it failed its check on changes. For about 35 chalcogenide glasses and films at room temperature, it gave a median of about 0.75 of the measured value, and 0.6 to 1.15 for eight in ten. Most bulk selenides read about 0.7, as did Ge₂Sb₂Te₅, the best-measured film, while one laboratory's films and two Te-rich glasses mostly read high. It followed the changes among bulk Ge–Ga–Se glasses, but among like tellurides it did worse than assuming none. Other temperatures are unchecked, and many such glasses soften or crystallise below 600 K.", "at_300_k_w_per_m_k": 0.157, "along_x_y_and_z_at_300_k_w_per_m_k": [0.15, 0.158, 0.162], "by_temperature_w_per_m_k": {"100 K": 0.146, "150 K": 0.153, "200 K": 0.155, "250 K": 0.156, "300 K": 0.157, "400 K": 0.157, "500 K": 0.158, "600 K": 0.158}, "notes_on_the_results": {"cautions": ["Its response to a field was very uneven, or off by over 10% by the program's estimate, so it was run again without the field."]}}, "run_times": ["r²SCAN+rVV10 relaxation, perturbation theory with a field and Allen–Feldman sums in our DFT code (100 atoms): 1,150 s on 16 vCPUs (AMD EPYC).", "r²SCAN+rVV10 relaxation, perturbation theory and Allen–Feldman sums in our DFT code (100 atoms): 1,047 s on 16 vCPUs (AMD EPYC)."]}